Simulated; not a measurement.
{"formula": "SnGeS3", "space_group": "P2_1/c", "property": "the gap and the moments in HISS, a hybrid with two range separations", "method": {"name": "a middle-range hybrid, starting from the crystal as relaxed in r²SCAN+rVV10", "program": "dft", "run_in": "HISS", "in_general": "HISS has exact exchange only at middle range (Lucero et al., 2012). Spin–orbit coupling and zero-point motion are left out. Allowing for those, in our tests it usually beat HSE06 in main-group semiconductors above 1.5 eV (tetrahedral ones mostly within 0.3), copper and silver halides, and wide-gap ionic crystals, though there it stays too narrow. Narrower gaps were too wide, and transition-metal oxides' by up to 3 eV. The DFT code gives the levels and the moments, and our own scripts find the band edges among them.", "caveats": ["The authors of HISS fitted its three parameters partly to the band gaps of a small set of solids, and this crystal may have been among them."]}, "notes": ["The DFT code calculated the crystal as relaxed in r²SCAN+rVV10, with no atom moved, in HISS, which has exact exchange only at middle range, on PBE: at most 36%, where two electrons are 0.8 Å apart, and none where they meet or are far apart."], "structure": {"cell": {"a": 7.312, "b": 10.14, "c": 6.849, "beta": 105.2}, "sites": [["Sn", "4e", 0.1234, 0.0802, 0.2743], ["Ge", "4e", 0.3177, 0.7093, 0.4966], ["S", "4e", 0.0529, 0.6769, 0.9196], ["S", "4e", 0.2225, 0.5054, 0.415], ["S", "4e", 0.4907, 0.2159, 0.6873]], "relaxed_in": "r²SCAN+rVV10", "starting_structure": "a measured one from the Crystallography Open Database"}, "values": {"band_gap_by_HISS_in_eV": 2.5, "excess_of_the_least_direct_gap_over_the_band_gap_by_HISS_in_eV": 0.12}, "notes_on_the_results": {"notes": ["Band gap (HISS): 2.50 eV, indirect, from the zone-boundary point k = (0.5, 0, 0) to Γ. The least direct gap is 2.62 eV, at the zone-boundary point k = (0.5, 0, 0). r²SCAN+rVV10's own gap is 1.64 eV, and its least direct gap is 1.85 eV. Here k is in the reciprocal axes of the conventional cell."]}, "run_times": {"this_calculation": ["HISS single point with band energies (20 atoms, 24 k-points, bands at 4 k-points): 82 s on 32 vCPUs (AMD EPYC)."]}}